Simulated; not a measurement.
{"formula": "Hf5ZrIn6", "space_group": "Immm", "property": "optical response and colour of a metal", "method": {"name": "r²SCAN", "program": "dft", "known_error": "In our tests on 21 metals, its reflectance near 633 nm missed the measured one by 4 percentage points in the median, but by 19 to 28 in copper, TiN and AuAl₂, and in an earlier test by 38 in VN."}, "notes": ["The spectrum is that of independent particles, without local fields or spin–orbit coupling. The free electrons' damping isn't calculated, but taken as 0.1 eV. The transitions between bands are smeared by 0.1 eV, and their lifetimes, which would smooth peaks and dips, are left out.", "A reflectance is a flat surface's at normal incidence, and the colour is that of its mirror reflection in daylight. They and ε are means over polarisations. The film is free-standing and has that mean ε, and the sunlight is AM1.5G. The sphere is far smaller than the wavelength, and a value for a range is a mean over photon energy.", "The lowest plasmon is taken as the first energy at which ε₁ rises through zero with an ε₂ under 2, or under 5 if that zero is sharp. The strongest peak of energy loss can lie far higher. Over 8 eV ε₁ often grazes zero, so the plasmon can be many eV wide, and another zero could have counted. Its energy hasn't been tested against measurement."], "values": {"unscreened_plasma_energy_of_free_electrons_eV": 5.0, "least_unscreened_plasma_energy_over_polarisations_eV": 4.16, "polarisation_of_plasmon_and_onset": "along a", "lowest_plasmon_eV": 14.14, "interband_onset_eV": null, "reflectance_percent": {"450 nm": 45, "550 nm": 48, "633 nm": 49, "650 nm": 49}, "permittivity_at_633_nm": {"ε1": 4.0, "ε2": 18}, "interband_ε2": {"0.5 eV": 26, "0.75 eV": 19, "1 eV": 12, "1.25 eV": 13, "1.5 eV": 19, "2 eV": 18, "3 eV": 16, "5 eV": 12}, "colour_CIELAB": {"L*": 75, "a*": 1, "b*": 3, "C*": 3}, "sunlight_absorbed_by_an_opaque_piece_percent": 47, "daylight_through_a_10_nm_film_percent": 27, "width_of_hyperbolic_range_eV": 0.0, "absorption_of_a_small_sphere_in_water_um2_per_um3": {"400 to 700 nm": 14, "700 to 1350 nm": 6.9}, "mean_interband_ε2_from_800_to_2500_nm": 17}, "structure": {"cell": {"a": 4.393, "b": 8.88, "c": 13.189}, "sites": [["Hf", "2a", 0, 0, 0], ["Hf", "4i", 0, 0, 0.332], ["Hf", "4j", 0.5, 0, 0.1666], ["Zr", "2d", 0.5, 0, 0.5], ["In", "4h", 0, 0.2504, 0.5], ["In", "8l", 0, 0.2498, 0.1669]], "relaxed_in": "r²SCAN", "starting_structure": "a calculated one from the Alexandria database"}, "ground_state": {"method": "r²SCAN", "program": "dft", "energy_above_hull_meV_per_atom": 0, "magnetic_order": "none"}, "notes_on_the_results": {"notes": ["The free electrons' plasma energy is 5.00 eV (5.5 along a, 4.2 along b and 5.3 along c). The plasmon is given for light polarised along a, where the crystal conducts best. That polarisation's ε₁ first rises through zero at 1.32 eV, but with an ε₂ of 15 that is too damped to count as a plasmon. The lowest zero that is sharp, or has little loss, is the plasmon at 14.14 eV.", "Up to 8 eV, the mean ε₂ of the transitions between bands has a local peak of 19 at 1.6 eV. For light polarised along a, the ε₂ of the transitions between bands is already over 1 at 0.3 eV, the lowest energy that is looked at, so no onset is given. A clear window, in which it stays under 1 just above the plasmon, is looked for only where the plasmon lies under 5 eV.", "At 633 nm, depending on the polarisation, it reflects 48% along a, 50% along b and 48% along c, a contrast of 2 points.", "The absorption of a small sphere of it in water has no strong, clear peak between 0.5 and 5 eV, but rises to 42 μm² per μm³ by 5 eV. The sphere's plasmon needs ε₁ near −3.5 and a small ε₂.", "From 4.07 eV to 5.37 eV, ε₁ is negative for one polarisation and positive for another, and that is the widest of several such stretches. But to count as hyperbolic it has to be larger in size than ε₂ in both, and no such range is 0.05 eV wide. Within that stretch it comes nearest at 4.85 eV, where ε is −3.2 + 13i along a, 2.4 + 9.9i along b and −3.2 + 13i along c."]}, "run_times": {"this_property": ["r²SCAN single point with independent-particle optics (12 atoms, 288 k-points, 144-point k-mesh for the optics, 216 bands, k·p interpolation between the k-points): 6.0 min on 4 vCPUs (Intel Xeon)."]}}